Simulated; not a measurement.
{"material": "amorphous Si₆₆N₂₀H₁₄ at 2.401 g/cm³", "family": "covalent amorphous films", "design": {"base": "Si", "second": "H", "second_percent": 14, "third": "N", "third_percent": 20, "fourth": null, "fourth_percent": 0, "packing": 98}, "nominal_atomic_percent": {"H": 14.0, "N": 20.0, "Si": 66.0}, "method": "One cell of this glass, which learned potentials quenched from the melt and DFT then relaxed. One cell's values scatter about the glass's. Springs hindered gas molecules from forming while it was hot, and where there is Si they also hinder any O from bonding to C or H. The density is an input. So fast a quench leaves far more dangling bonds than a real film has, and the composition may really crystallise or unmix. VASP then calculated the cells in r²SCAN+rVV10 at one k-point, without spin. A cell counts as relaxed if no force is over 0.15 eV/Å. A learned potential proposes how the ions follow a strain or a field, and directions in which it slides are pinned. That can leave one cell's modulus a fifth too high. The moduli are Voigt's averages, an upper bound. Neighbours are counted within 0.4 Å of the sum of their covalent radii but not across four-membered rings, and their means are over the atoms other than hydrogen. The mean bond length averages each kind of bond's median, and leaves out bonds to hydrogen. The formation energy is from the elements' crystals and molecules, whose runs had their own cutoff and k-meshes, with no correction. The electrons' responses are plain r²SCAN's. The spectrum is of independent electrons on a finer mesh, with the empty bands raised by HSE06's shift. The index is at 633 nm, from ε∞ in a finite field, with that spectrum's dispersion. A defect's absorption can pull a cell's index below √ε∞.", "check_against_measurements": {"summary": "Against measurements on deposited films, at their measured densities, this method's mean error, and its root-mean-square error in a change, were: Young's modulus 15% high and 31% (9 cases, and 4 with no value); index 31% high and 76% (10 cases, and 7 with no value); dielectric constant κ 4% low and 23% (13 cases, and 1 with no value). Over amorphous materials of all sorts, they were 1% high and 2% for 50 bond lengths, and 1% high and 13% for 53 coordination numbers. The index did no better than predicting no change. No formation energy or thermal conductivity was compared.", "properties": {"Young's modulus": {"bar": "missed, with an error in a change of 31%, against a bar of 22% and 143% for predicting no change", "least_change_taken_as_resolved": "37%"}, "dielectric constant κ": {"bar": "missed, with an error in a change of 23%, against a bar of 15% and 40% for predicting no change", "least_change_taken_as_resolved": "27%"}, "mean bond length": {"bar": "missed, with an error in a change of 2.7% among films, against a bar of 2% and 22% for predicting no change", "least_change_taken_as_resolved": "4%"}, "mean coordination number": {"bar": "missed, with an error in a change of 13% (15% among films), against a bar of 10% and 69% for predicting no change", "least_change_taken_as_resolved": "17%"}}, "failed": {"refractive index": "an error in a change of 76%, against a bar of 3.5% and 18% for predicting no change"}}, "atoms_in_the_cell": {"H": 15, "N": 23, "Si": 74}, "density_g_per_cm3": 2.401, "youngs_modulus_gpa": 135.24, "mean_coordination": 3.742, "mean_bond_length_angstrom": 2.12, "formation_energy_ev_per_atom": -0.188, "pressure_gpa": -0.379, "bulk_modulus_gpa": 85.484, "shear_modulus_gpa": 54.694, "hse06_gap_between_levels_at_gamma_ev": 0.439, "failures": ["It gave no response to a field. Its gap in r²SCAN is under 0.25 eV, which is too narrow for a finite field."], "structure_from_the_learned_potential": {"cubic_cell_side_angstrom": 11.866, "positions_angstrom": {"H": [[8.25, 3.034, 0.714], [3.984, 7.924, 2.267], [9.353, 3.113, 2.218], [9.946, 4.425, 6.807], [9.961, 11.687, 3.682], [3.167, 7.33, 4.347], [2.001, 8.391, 1.028], [1.29, 6.34, 0.305], [2.118, 2.055, 6.534], [4.701, 1.919, 7.074], [0.782, 11.834, 10.33], [4.107, 11.469, 8.688], [0.044, 6.161, 2.52], [10.843, 8.915, 11.729], [5.586, 9.066, 8.731]], "N": [[2.729, 10.714, 11.742], [2.074, 2.23, 10.127], [2.559, 5.027, 10.445], [11.401, 3.55, 8.466], [4.396, 0.931, 11.129], [8.008, 10.221, 9.25], [9.282, 2.98, 10.222], [11.655, 4.466, 11.054], [6.431, 2.959, 10.734], [2.15, 4.256, 7.883], [6.854, 4.821, 8.743], [7.795, 5.252, 11.249], [5.67, 10.425, 10.685], [7.626, 8.873, 6.867], [7.376, 7.409, 9.271], [4.446, 3.144, 9.264], [9.969, 8.3, 8.59], [9.676, 5.622, 9.319], [11.659, 6.129, 7.434], [5.11, 10.424, 1.224], [0.53, 4.017, 5.742], [0.251, 6.992, 9.941], [6.272, 0.747, 9.021]], "Si": [[11.338, 1.814, 8.22], [4.092, 5.416, 11.251], [8.274, 8.668, 8.478], [6.923, 3.844, 7.277], [11.863, 6.99, 5.929], [0.469, 4.504, 7.417], [1.357, 9.589, 3.707], [10.014, 4.548, 1.949], [10.487, 4.141, 9.798], [0.998, 5.712, 10.869], [8.217, 5.957, 0.951], [9.318, 11.164, 9.959], [2.399, 2.232, 3.556], [6.375, 10.872, 9.135], [5.633, 4.278, 9.882], [11.039, 8.898, 3.074], [2.495, 11.722, 3.162], [9.098, 5.209, 3.958], [6.999, 5.142, 2.781], [6.809, 11.564, 3.478], [10.042, 9.458, 1.013], [11.339, 1.125, 1.01], [1.831, 0.108, 0.865], [5.596, 7.639, 9.136], [9.71, 1.577, 2.85], [6.18, 6.293, 4.7], [2.771, 3.638, 9.368], [4.435, 11.179, 11.633], [9.262, 1.818, 5.158], [7.301, 0.442, 5.745], [2.456, 9.017, 11.496], [2.375, 8.948, 7.889], [11.745, 3.506, 0.67], [9.979, 7.263, 4.573], [7.767, 9.424, 3.527], [6.514, 10.251, 6.73], [7.995, 8.402, 1.277], [0.963, 8.589, 9.72], [2.987, 1.856, 11.613], [1.33, 0.88, 9.274], [11.076, 10.563, 6.473], [2.57, 7.858, 2.718], [10.809, 6.792, 8.794], [11.228, 0.998, 6.085], [4.817, 9.875, 5.049], [4.653, 2.796, 4.178], [9.804, 10.307, 4.38], [7.838, 7.952, 5.385], [4.077, 3.648, 0.905], [9.433, 11.672, 0.405], [3.966, 7.247, 7.456], [7.955, 3.484, 11.225], [0.985, 9.11, 5.995], [8.864, 3.987, 5.926], [1.119, 2.389, 5.469], [5.986, 2.999, 2.279], [1.464, 5.799, 2.822], [7.333, 1.568, 7.866], [2.807, 11.262, 7.987], [4.714, 10.896, 2.857], [6.021, 9.307, 0.2], [3.154, 5.186, 6.771], [4.489, 7.712, 11.225], [4.998, 1.206, 5.8], [4.418, 7.663, 5.209], [5.186, 4.427, 5.808], [1.456, 5.392, 5.092], [5.372, 1.804, 10.03], [7.984, 5.833, 9.603], [3.304, 11.503, 5.678], [10.916, 9.802, 8.828], [7.705, 1.015, 1.811], [1.939, 3.769, 1.844], [9.285, 1.515, 9.171]]}}, "structure_relaxed_by_dft": {"cubic_cell_side_angstrom": 11.866, "positions_angstrom": {"H": [[8.253, 3.071, 0.753], [4.034, 7.853, 2.273], [9.261, 3.107, 2.215], [9.941, 4.331, 6.806], [10.054, 11.666, 3.721], [3.201, 7.289, 4.439], [1.938, 8.48, 0.996], [1.275, 6.367, 0.31], [2.061, 2.007, 6.541], [4.737, 1.95, 7.104], [0.759, 11.856, 10.356], [4.097, 11.396, 8.785], [0.087, 6.269, 2.572], [10.944, 8.549, 11.754], [5.597, 9.113, 8.66]], "N": [[2.719, 10.765, 11.723], [2.078, 2.235, 10.127], [2.544, 5.05, 10.416], [11.381, 3.538, 8.464], [4.415, 0.958, 11.147], [7.996, 10.214, 9.254], [9.265, 2.973, 10.228], [11.643, 4.474, 11.045], [6.423, 2.988, 10.725], [2.134, 4.255, 7.874], [6.846, 4.832, 8.737], [7.775, 5.264, 11.25], [5.672, 10.43, 10.703], [7.633, 8.9, 6.849], [7.347, 7.417, 9.261], [4.441, 3.155, 9.255], [9.954, 8.294, 8.564], [9.656, 5.619, 9.316], [11.624, 6.117, 7.432], [5.078, 10.423, 1.235], [0.514, 4.016, 5.746], [0.238, 6.998, 9.929], [6.27, 0.748, 9.028]], "Si": [[11.33, 1.796, 8.222], [4.069, 5.436, 11.24], [8.262, 8.672, 8.467], [6.919, 3.836, 7.284], [11.855, 6.99, 5.935], [0.447, 4.502, 7.422], [1.417, 9.585, 3.705], [9.943, 4.533, 1.92], [10.467, 4.14, 9.797], [0.989, 5.729, 10.87], [8.174, 5.959, 0.967], [9.336, 11.131, 9.96], [2.379, 2.261, 3.559], [6.368, 10.866, 9.141], [5.62, 4.296, 9.878], [11.093, 8.843, 3.1], [2.528, 11.749, 3.162], [9.057, 5.189, 3.954], [6.918, 5.182, 2.805], [6.879, 11.646, 3.304], [10.202, 9.269, 0.972], [11.383, 1.101, 0.941], [1.855, 0.156, 0.888], [5.582, 7.686, 9.129], [9.665, 1.508, 2.706], [6.189, 6.318, 4.746], [2.762, 3.643, 9.36], [4.43, 11.202, 11.638], [9.247, 1.771, 5.067], [7.282, 0.482, 5.69], [2.429, 9.063, 11.516], [2.346, 8.963, 7.906], [11.711, 3.503, 0.655], [9.983, 7.236, 4.573], [7.779, 9.454, 3.512], [6.541, 10.29, 6.689], [8.051, 8.406, 1.273], [0.94, 8.607, 9.721], [3.014, 1.902, 11.618], [1.332, 0.875, 9.292], [11.109, 10.55, 6.446], [2.688, 7.794, 2.907], [10.79, 6.792, 8.791], [11.199, 0.997, 6.067], [4.806, 9.929, 5.061], [4.59, 2.883, 4.201], [9.844, 10.288, 4.374], [7.849, 7.976, 5.366], [4.031, 3.713, 0.946], [9.619, 11.45, 0.408], [3.922, 7.262, 7.501], [7.945, 3.483, 11.254], [1.005, 9.102, 5.98], [8.851, 3.939, 5.91], [1.09, 2.381, 5.457], [5.914, 3.057, 2.309], [1.482, 5.801, 2.857], [7.339, 1.575, 7.88], [2.817, 11.27, 8.022], [4.737, 10.909, 2.886], [6.027, 9.322, 0.225], [3.146, 5.208, 6.79], [4.468, 7.747, 11.224], [4.985, 1.269, 5.801], [4.486, 7.726, 5.291], [5.178, 4.464, 5.848], [1.444, 5.394, 5.11], [5.379, 1.82, 10.035], [7.968, 5.841, 9.61], [3.287, 11.542, 5.726], [10.904, 9.805, 8.772], [7.817, 0.831, 1.49], [1.884, 3.793, 1.856], [9.287, 1.494, 9.203]]}}, "run_times": ["melt and quenches on learned NEPs in LAMMPS, and an anneal on PET-MAD-S 1.6, 6 runs (111 to 112 atoms): 4,879 to 5,101 s each on 4 vCPUs (AMD EPYC).", "r²SCAN+rVV10 relaxation in VASP, 6 runs (111 to 112 atoms): 528 to 1,172 s each on 16 vCPUs (AMD EPYC).", "r²SCAN response to a field in VASP, 3 runs (111 to 112 atoms): 1,094 to 1,941 s each on 16 vCPUs (Intel Xeon).", "r²SCAN+rVV10 force constants in VASP, 3 runs (111 to 112 atoms): 797 to 872 s each on 16 vCPUs (AMD EPYC).", "r²SCAN+rVV10 elastic constants in VASP, 6 runs (111 to 112 atoms): 779 to 2,237 s each on 16 vCPUs (AMD EPYC, Intel Xeon).", "HSE06 levels in VASP, 4 runs (111 to 112 atoms): 118 to 188 s each on 16 vCPUs (AMD EPYC, Intel Xeon).", "r²SCAN optical spectrum in VASP, 4 runs (111 to 112 atoms): 373 to 624 s each on 16 vCPUs (AMD EPYC, Intel Xeon).", "r²SCAN response to a field in VASP, with no result: 67 s on 16 vCPUs (Intel Xeon)."]}